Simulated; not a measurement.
{"formula": "Li2WO3(TeO3)", "space_group": "P2_1/c", "property": "relaxed structure and ground state", "method": {"name": "PBEsol", "program": "VASP 6.6.1", "in_general": "The crystal is relaxed with density functional theory in VASP, a plane-wave PAW code, using PBEsol, a GGA functional, with spin. DFT starts from a learned potential's guess (PET-MAD or PET-OMat) where that lies near the starting structure, and from the starting structure too where the guess goes far. A few collinear magnetic orders are tried wherever a moment survives, and the relaxation keeps the starting symmetry unless such an order lowers it. All this is at 0 K, for perfectly ordered crystals, without zero-point energy, spin–orbit coupling, a Hubbard U or long-range dispersion forces. VASP gives the energies, forces and stresses, and our own optimiser moves the atoms and the cell, with the stress corrected for the finite cutoff."}, "values": {"volume_Å3_per_atom": 12.01, "density_g_per_cm3": 5.82, "formation_energy_eV_per_atom": -1.93, "band_gap_eV": 3.37, "least_direct_gap_eV": 3.4, "magnetic_order": "none"}, "structure": {"cell": {"a": 5.351, "b": 12.939, "c": 8.498, "beta": 125.23}, "sites": [["Li", "4e", 0.0483, 0.0678, 0.2399], ["Li", "4e", 0.266, 0.1491, 0.024], ["W", "4e", 0.4769, 0.0951, 0.7582], ["Te", "4e", 0.1829, 0.702, 0.9316], ["O", "4e", 0.1372, 0.0582, 0.7458], ["O", "4e", 0.1856, 0.6944, 0.702], ["O", "4e", 0.228, 0.2487, 0.6954], ["O", "4e", 0.3097, 0.0213, 0.1583], ["O", "4e", 0.3336, 0.0971, 0.5103], ["O", "4e", 0.3298, 0.6552, 0.4659]], "relaxed_in": "PBEsol", "starting_structure": "a measured one from the Crystallography Open Database", "before_relaxation": {"space_group": "P2_1/c", "cell": {"a": 5.395, "b": 12.944, "c": 8.527, "beta": 124.87}, "sites": [["Li", "4e", 0.043, 0.068, 0.2361], ["Li", "4e", 0.265, 0.146, 0.0212], ["W", "4e", 0.4721, 0.0929, 0.7549], ["Te", "4e", 0.1828, 0.7042, 0.9321], ["O", "4e", 0.1566, 0.0557, 0.7604], ["O", "4e", 0.1961, 0.6929, 0.7114], ["O", "4e", 0.2197, 0.2482, 0.6932], ["O", "4e", 0.3086, 0.0201, 0.1636], ["O", "4e", 0.3123, 0.0929, 0.5081], ["O", "4e", 0.331, 0.6574, 0.4691]]}}, "measured": ["Measured at 293 K: a = 5.395 Å, b = 12.944 Å, c = 8.527 Å and β = 124.87° (Nguyen and Halasyamani, Inorganic Chemistry, 2012; COD 4330276). The relaxed volume is 1.6% smaller. In the measured cell, the relaxed fractional coordinates put every atom within 0.12 Å of its measured place."], "notes_on_the_results": {"notes": ["Relaxed Li₂WO₃(TeO₃): space group P2_1/c, 40 atoms in the primitive cell, 12.01 Å³ per atom, 5.82 g/cm³", "Neighbours: Li1 has 5 O (4 at 1.93 to 2.09 and 1 at 2.67 Å) [1 more O at 2.99 Å]. Li2 has 5 O at 1.95 to 2.36 Å. W has 6 O (3 at 1.77 to 1.82 and 3 at 2.08 to 2.28 Å) [WO₆ octahedron, uneven bonds, angles 76 to 103°]. Te has 4 O (1 at 1.90, 2 at 1.96 and 1 at 2.39 Å) [TeO₃ trigonal pyramid]. O1 has 1 W at 1.82 Å, 2 Li at 1.95 and 2.36 Å and 1 Te at 2.39 Å. O2 has 1 Te at 1.96 Å, 1 W at 2.08 Å and 1 Li at 2.12 Å. O3 has 1 Te at 1.90 Å, 2 Li at 2.06 and 2.67 Å and 1 W at 2.28 Å. O4 has 1 W at 1.77 Å and 2 Li at 1.95 and 1.98 Å. O5 has 1 W at 1.78 Å and 1 Li at 1.93 Å. O6 has 1 Te at 1.96 Å, 2 Li at 2.09 and 2.12 Å and 1 W at 2.09 Å. The shortest Li–Li distance is 2.88 Å and Li–W 3.13 Å.", "Formation energy: −1.930 eV per atom, from bcc Li (space group Im-3m), bcc W (space group Im-3m), trigonal Te (space group P3_121) and O₂ molecules.", "Magnetism: no moments survive from a start with parallel spins.", "Band gap (PBEsol): 3.37 eV, indirect, from Γ to a point near k = (0, 0, 0.33). The least direct gap is 3.40 eV, at Γ. Here k is in the reciprocal axes of the conventional cell."]}, "run_times": {"this_calculation": ["The learned potential PET-MAD, first guess at the structure, which DFT may not use (40 atoms): 13 s on 4 vCPUs (Intel Xeon).", "VASP, PBEsol single point, 2 runs (40 atoms): 2.3 min (12 k-points, spin-polarised, light settings) and 5.5 min (48 k-points) on 32 vCPUs.", "The learned potential PET-OMat, finite-difference Hessian to precondition DFT's relaxation (40 atoms): 19 s on 4 vCPUs (Intel Xeon).", "VASP, PBEsol relaxation (40 atoms, 12 k-points, 6 steps): 8.8 min on 32 vCPUs (AMD EPYC).", "VASP, PBEsol single point with band energies (40 atoms, 20 k-points, bands at 103 k-points): 12 min on 32 vCPUs (AMD EPYC).", "Together these used 15 vCPU-hours."]}}